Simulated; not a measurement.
{"formula": "Ba2SrV2O8", "space_group": "R3m", "property": "effective masses", "method": {"name": "r²SCAN without spin–orbit coupling or phonons, as the bare bands' conductivity masses, averaged over each edge's carriers at 300 K", "program": "The DFT code and BoltzTraP2 26.3.1", "known_error": "We have no test on bands as narrow as its holes', whose masses depend strongly on the functional, and whose real carriers often hop as small polarons, while in our tests the electrons' masses of 12 semiconductors were 8% off HSE06's."}, "notes": ["A carrier's mass is the harmonic mean over directions.", "The distance to the next band is the least at one k-point, among the states within 0.1 eV of the edge.", "Coordinates of k are in the reciprocal axes of the conventional cell.", "The remaining notes are on the crystal's structure and ground state.", "In our tests on thirteen oxides of pentavalent V, the gap in r²SCAN was from 13% narrower than the measured one to 30% wider, and more often wider."], "structure": {"cell": {"a": 5.728, "c": 20.931}, "sites": [["Ba", "3a", 0, 0, 0], ["Ba", "3a", 0, 0, 0.2041], ["Sr", "3a", 0, 0, 0.4094], ["V", "3a", 0, 0, 0.6121], ["V", "3a", 0, 0, 0.7957], ["O", "3a", 0, 0, 0.5304], ["O", "3a", 0, 0, 0.8766], ["O", "9b", 0.1628, 0.8372, 0.7687], ["O", "9b", 0.1714, 0.8286, 0.3075]], "relaxed_in": "r²SCAN", "starting_structure": "a calculated one from the Materials Project"}, "values": {"electron_mass_mₑ": 2.9, "electron_masses_by_direction_mₑ": {"in the ab plane": 3.1, "along c": 2.6}, "electron_density_of_states_mass_mₑ": 5.5, "effective_density_of_conduction_states_at_300_K_per_cm3": 3.3e+20, "conduction_bottom_at": "zone-boundary point k = (0.5, 0, 0.5)", "distance_to_the_next_conduction_band_eV": 0.21, "hole_mass_mₑ": 4.0, "hole_masses_by_direction_mₑ": {"in the ab plane": 6.4, "along c": 2.3}, "hole_density_of_states_mass_mₑ": 6.3, "effective_density_of_valence_states_at_300_K_per_cm3": 4e+20, "valence_top_at": "zone-boundary point k = (0, 0, 1.5)", "distance_to_the_next_valence_band_eV": 0.0}, "ground_state": {"method": "r²SCAN", "program": "dft", "energy_above_hull_meV_per_atom": 9, "magnetic_order": "none"}, "notes_on_the_results": {"notes": ["Two bands meet at the valence top."]}, "run_times": {"this_property": ["r²SCAN single point with band energies, 2 runs (13 atoms, 4×4×4 k-mesh): 17 s (bands at 55 k-points) and 23 s (bands at 32 k-points) on 4 vCPUs (AMD EPYC).", "r²SCAN single point with band energies, 3 runs (13 atoms, 4×4×4 k-mesh): from 14 s (bands at 216 k-points) to 28 s (bands at 320 k-points) on 16 vCPUs (AMD EPYC), summing to 67 s.", "BoltzTraP2, band interpolation and Boltzmann transport (13 atoms, 10 bands, 263 irreducible k-points): 6 s on 4 vCPUs (AMD EPYC).", "Together these used 21 vCPU-minutes."]}}